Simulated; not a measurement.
{"formula": "Sr2BiTaO6", "space_group": "C2/m", "property": "refractive index and optical absorption", "method": {"name": "r²SCAN by independent particles, moved to HSE06's gap, without excitons, local fields, phonons or spin–orbit coupling", "program": "dft", "known_error": "In our tests on 54 crystals with direct gaps over 1.2 eV, it missed the refractive index measured below the gap by 3% on average, while Abbe numbers were about a quarter too high, and absorption near the edge was often only half the measured."}, "notes": ["If p, d or f levels of Bi form a band edge, spin–orbit coupling mixes them, which can shrink the spread between polarisations.", "The onsets share the error of HSE06's gap. In our tests on 25 oxides of early transition metals to which it gave 2 to 4 eV, HSE06 missed the measured gap, mostly an edge of absorption, by 0.4 eV on average, and was usually too wide.", "Coordinates of k are in the reciprocal axes of the conventional cell.", "The remaining notes are on the crystal's structure and ground state.", "With spin–orbit coupling a gap in r²SCAN is usually too narrow, so it needn't be nearer the real one than the gap without."], "caution": "Some of these results are doubtful; see the notes after them.", "structure": {"cell": {"a": 10.141, "b": 5.917, "c": 5.974, "beta": 124.45}, "sites": [["Sr", "4i", 0.2465, 0, 0.7284], ["Bi", "2a", 0, 0, 0], ["Ta", "2d", 0, 0.5, 0.5], ["O", "4i", 0.2747, 0, 0.1713], ["O", "8j", 0.0597, 0.2647, 0.3338]], "relaxed_in": "r²SCAN", "starting_structure": "a calculated one, made by putting other elements into a structure from the Materials Project or the Crystallography Open Database and relaxing it with the learned potential PET-OMat"}, "values": {"refractive_index_at_long_wavelengths": 2.17, "electronic_permittivity": 4.71, "refractive_index_at_589_nm": 2.25, "refractive_index_at_589_nm_by_polarisation": {"along b": 2.23, "at 28° from c": 2.24, "at 62° from a": 2.27}, "birefringence_at_long_wavelengths": 0.036, "birefringence_at_589_nm": 0.035, "abbe_number": 19, "onset_of_direct_absorption_at_1_per_μm_eV": 3.63, "onset_above_band_gap_eV": 0.22, "onset_of_direct_absorption_at_10_per_μm_eV": 4.07, "direct_absorption_at_589_nm_per_μm": 0, "efficiency_of_an_ideal_solar_cell_0.5_μm_thick_by_direct_absorption_percent": 0.8}, "ground_state": {"method": "r²SCAN", "program": "dft", "energy_above_hull_meV_per_atom": 46, "magnetic_order": "none"}, "notes_on_the_results": {"notes": ["Every transition is moved up by 0.71 eV, which makes the least direct gap 3.58 eV, as in HSE06. The band gap in HSE06 is 3.42 eV, and without phonons nothing is absorbed between the two.", "The transition across r²SCAN's least direct gap, at the zone-boundary point k = (1, 0, −0.5), is allowed: its Kane energy 2|p|²/m is 1.79 eV, as a mean over polarisations.", "Some polarisation reaches 1 per μm at 3.59 eV, and at 3.71 eV all of them do, a spread of 0.11 eV. The first polarisation lies along b and the last nearly perpendicular to the ab plane, 90° apart.", "Up to 11 eV, the mean ε₂, smoothed by 0.1 eV, has peaks of 3.0 at 5.0 eV, 6.9 at 6.8 eV and 4.3 at 9.6 eV.", "Spin–orbit coupling, which is left out, narrows the least direct gap by 0.61 eV, and may move the onsets by as much. A solar cell's efficiency could be far from this one.", "The remaining notes are on the crystal's structure and ground state.", "Without spin–orbit coupling, a wide gap in r²SCAN of an oxide of Bi is typically within about 10% of the measured edge of absorption."]}, "run_times": {"this_property": ["HSE06 single point with band energies (10 atoms, 4×4×4 k-mesh, bands at 1 k-point): 11 s on 16 vCPUs (AMD EPYC).", "r²SCAN single point with independent-particle optics, 2 runs (10 atoms, 5×5×5 k-mesh): 9 s (1 k-point for the optics, 32 empty bands) and 3.8 min (47 empty bands, k·p interpolation between the k-points) on 4 vCPUs (AMD EPYC).", "Together these used 19 vCPU-minutes."]}}